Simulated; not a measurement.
{"formula": "ZrTiSnO6", "space_group": "P4_2nm", "property": "elastic stiffness", "method": {"name": "r²SCAN, from the stresses under strains of about 1% with the atoms relaxed, at 0 K", "program": "dft", "known_error": "In our tests of r²SCAN on semiconductors and insulators without moments, the bulk modulus was typically 6% from the measured one (167 crystals), and the shear modulus 4%, mostly too high (57)."}, "notes": ["The constants are the independent ones, in Voigt's notation, with x along a and y in the plane of a and b.", "The first three moduli are a polycrystal's, as Hill's means of Reuss's and Voigt's bounds, and they give the sound speeds and the Debye temperature. The hydrostatic bulk modulus is a single crystal's, in the limit of zero pressure. The minimum conductivity is Cahill's estimate of what vibrations alone would carry in the same solid fully disordered, at high temperature, and isn't the crystal's.", "An elastically stable crystal can still have unstable vibrations.", "The values leave out spin–orbit coupling.", "The remaining notes are on the crystal's structure and ground state.", "The gap in r²SCAN is typically 20 to 30% too narrow, by our tests."], "structure": {"cell": {"a": 4.747, "c": 9.418}, "sites": [["Zr", "2a", 0, 0, 0], ["Ti", "2a", 0, 0, 0.3313], ["Sn", "2a", 0, 0, 0.6669], ["O", "4c", 0.1888, 0.1888, 0.4948], ["O", "4c", 0.1922, 0.1922, 0.1763], ["O", "4c", 0.2048, 0.2048, 0.8312]], "relaxed_in": "r²SCAN", "starting_structure": "a calculated one from the Alexandria database"}, "values": {"bulk_modulus_GPa": 216, "shear_modulus_GPa": 103, "young_modulus_GPa": 266, "poisson_ratio": 0.3, "elastically_stable": true, "elastic_constants_GPa": {"C11": 270, "C12": 183, "C13": 156, "C33": 450, "C44": 102, "C66": 211}, "density_g_per_cm3": 5.54, "hydrostatic_bulk_modulus_GPa": 213, "bulk_modulus_bounds_GPa": [213, 220], "shear_modulus_bounds_GPa": [89.5, 116], "universal_anisotropy_index": 1.5, "bulk_over_shear_modulus": 2.11, "young_moduli_along_x_y_z_GPa": [139, 139, 342], "linear_compressibilities_along_x_y_z_per_TPa": [1.89, 1.89, 0.91], "longitudinal_sound_speed_km_per_s": 7.99, "transverse_sound_speed_km_per_s": 4.31, "mean_sound_speed_km_per_s": 4.81, "debye_temperature_K": 629, "minimum_lattice_thermal_conductivity_W_per_m_K": 1.8}, "ground_state": {"method": "r²SCAN", "program": "dft", "energy_above_hull_meV_per_atom": 62, "magnetic_order": "none"}, "run_times": {"this_property": ["r²SCAN relaxation in a fixed cell for the elastic constants, 5 runs (18 atoms, 100 k-points): from 11 s (1 step) to 27 s (7 steps) on 16 vCPUs (AMD EPYC), summing to 1.7 min."]}}